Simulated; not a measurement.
{"series": "Na adatoms on θ-TaN(0001), with different endings", "what_changes": "the surface's ending", "about": "These values are gathered from the members' own records, and the series may have further members that aren't given here. A pair of members is compared in the methods that have both. The methods disagree on it if two put it in opposite orders, each by more than any stated margin, and it's otherwise too close to tell if one is within that margin. Signs are counted likewise. A percentage is null where the mean size is within the margin. Agreement between methods doesn't show that they're right.", "quantities": [{"quantity": "barrier for hopping, in the easiest direction, in eV", "methods_and_checks": ["Plane-wave PAW in the DFT code. Sites and paths were searched on a learned potential that was corrected to each member's first method, and were converged in every semilocal one, while any hybrid's values are single points. A barrier for hopping is the highest saddle on the lowest route that was found from the adatom's lowest site to a copy of it, less that site's energy. On flat faces, mostly of metals, r²SCAN+rVV10's barriers have a median error of 26% against 87 measurements, which misses our mark of 20%. Only 9 of them weren't on metals."], "members": [{"member": "bare θ-TaN(0001), ending in Ta", "note": "Its own record lists a doubt.", "rev-vdW-DF2": 0.026, "r²SCAN+rVV10": 0.024, "RPBE": 0.023}, {"member": "θ-TaN(0001), with a full layer of NH in the places of the next N", "note": "Its own record lists a doubt. The search's lowest site opens no bond of the surface's caps. A separate start, with the atom inside one of the surface's bonds to H, ended with 2 such bonds open and H₂ formed, 1.07 eV higher in rev-vdW-DF2. That is only a local minimum, and other such structures, which can be far lower, weren't sought.", "rev-vdW-DF2": 0.278, "RPBE": 0.258}]}, {"quantity": "adsorption energy, in eV", "methods_and_checks": ["Plane-wave PAW in the DFT code. Sites and paths were searched on a learned potential that was corrected to each member's first method, and were converged in every semilocal one, while any hybrid's values are single points. An adsorption energy is from the clean slab and the free atom, and is negative where the atom binds. Against 26 measured adsorption energies of metal atoms, nearly all on metals, r²SCAN+rVV10's median error is 26% (0.53 eV; always guessing the measured median gives 15%), and it binds too strongly in 21. That misses our mark of 10%."], "members": [{"member": "bare θ-TaN(0001), ending in Ta", "note": "Its own record lists a doubt.", "rev-vdW-DF2": -2.286, "r²SCAN+rVV10": -2.586, "RPBE": -2.144}, {"member": "θ-TaN(0001), with a full layer of NH in the places of the next N", "note": "Its own record lists a doubt. The search's lowest site opens no bond of the surface's caps. A separate start, with the atom inside one of the surface's bonds to H, ended with 2 such bonds open and H₂ formed, 1.07 eV higher in rev-vdW-DF2. That is only a local minimum, and other such structures, which can be far lower, weren't sought.", "rev-vdW-DF2": -1.321, "r²SCAN+rVV10": -1.519, "RPBE": -0.959}], "agreement": {"margin": 0.02, "all methods": {"on_each_member's_sign": {"agree": 2, "disagree": 0}, "on_each_pair's_order": {"agree": 1, "disagree": 0}}, "r²SCAN+rVV10 against rev-vdW-DF2": {"on_each_member's_sign": {"agree": 2, "disagree": 0}, "on_each_pair's_order": {"agree": 1, "disagree": 0}, "mean_difference": -0.249, "mean_absolute_difference_as_percent_of_the_mean_size": 13.8, "mean_absolute_difference_in_changes_between_members_as_percent_of_their_mean_size": 10.6}, "RPBE against rev-vdW-DF2": {"on_each_member's_sign": {"agree": 2, "disagree": 0}, "on_each_pair's_order": {"agree": 1, "disagree": 0}, "mean_difference": 0.252, "mean_absolute_difference_as_percent_of_the_mean_size": 14.0, "mean_absolute_difference_in_changes_between_members_as_percent_of_their_mean_size": 22.8}}}]}